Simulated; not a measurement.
{"formula": "Ag2RuCl6", "space_group": "P-1", "property": "refractive index and optical absorption", "method": {"name": "r²SCAN+rVV10 by independent particles, moved to HSE06's gap, without excitons, local fields, phonons or spin–orbit coupling", "program": "dft", "known_error": "We have no test on magnets, and in our tests on 54 other crystals with direct gaps over 1.2 eV, it missed the refractive index measured below the gap by 3% on average."}, "notes": ["The onsets share the error of HSE06's gap. In our one test on a magnet of a 4d or 5d metal HSE06's gap was about 2 eV wider than the measured one, and in 44 magnetic insulators of 3d metals it missed by 0.7 eV on average.", "The remaining notes are on the crystal's structure and ground state.", "Without a U, the gap in r²SCAN+rVV10 of a compound with moments on an open d shell can be several times too narrow.", "r²SCAN+rVV10 can choose the wrong magnetic order, or give one to a crystal that really has none."], "caution": "Some of these results are doubtful; see the notes after them.", "structure": {"cell": {"a": 6.272, "b": 6.313, "c": 6.516, "alpha": 61.83, "beta": 63.71, "gamma": 66.88}, "sites": [["Ag", "2i", 0.2275, 0.3147, 0.2596], ["Ru", "1a", 0, 0, 0], ["Cl", "2i", 0.1785, 0.3285, 0.6956], ["Cl", "2i", 0.2289, 0.9217, 0.2373], ["Cl", "2i", 0.3095, 0.7241, 0.8174]], "relaxed_in": "r²SCAN+rVV10", "starting_structure": "a calculated one, made by putting other elements into a structure from the Materials Project or the Crystallography Open Database and relaxing it with the learned potential PET-OMat"}, "values": {"refractive_index_at_long_wavelengths": 2.6, "electronic_permittivity": 6.74, "refractive_index_at_589_nm": 3.03, "refractive_index_at_589_nm_by_polarisation": {"at 52° from a": 2.33, "nearly perpendicular to the ac plane": 2.63, "at 26° from c": 3.91}, "birefringence_at_long_wavelengths": 0.08, "birefringence_at_589_nm": 1.578, "abbe_number": null, "onset_of_direct_absorption_at_1_per_μm_eV": 1.38, "onset_above_band_gap_eV": 0.0, "onset_of_direct_absorption_at_10_per_μm_eV": 1.39, "direct_absorption_at_589_nm_per_μm": 26, "efficiency_of_an_ideal_solar_cell_0.5_μm_thick_by_direct_absorption_percent": 33.6}, "ground_state": {"method": "r²SCAN+rVV10", "program": "dft", "energy_above_hull_meV_per_atom": 0, "magnetic_order": "antiferromagnetic", "kind_of_order_is_decided_in_this_method": false}, "notes_on_the_results": {"notes": ["Every transition is moved up by 0.94 eV, which makes the least direct gap 1.38 eV, as in HSE06. That is also its band gap.", "The transition across r²SCAN+rVV10's least direct gap is forbidden or nearly so: its Kane energy 2|p|²/m is under 0.01 eV. No transition at that point up to 3.0 eV higher has a mean Kane energy of 1 eV. But absorption is strong just above that gap, so the transition across the least direct gap doesn't describe the edge.", "Some polarisation reaches 1 per μm at 1.38 eV, and at 1.46 eV all of them do, a spread of 0.08 eV. The first polarisation lies at 57° from c and the last at 36° from a, 85° apart.", "Up to 8 eV, the mean ε₂, smoothed by 0.1 eV, has 5 peaks, of which the lowest in energy and the most prominent are 4.8 at 1.5 eV, 6.8 at 2.2 eV, 4.4 at 5.9 eV and 3.5 at 7.4 eV.", "Light of 589 nm lies above the direct gap, so the index there is the real part of a complex one, which we haven't tested and which can change fast with the wavelength. The mean index doesn't rise from 656 nm to 486, where it is 3.00 and 1.76, so it has no Abbe number.", "Sunlight (AM1.5G) offers 33.7 mA/cm² above the band gap of 1.38 eV, of which a film 500 nm thick on a mirror, with no reflection at its front, absorbs 33.7. With only the radiative loss of a perfect absorber with that gap, a film's efficiency would be 33.6%. That is as uncertain as the absorption near the edge.", "The shift exceeds the gap that it corrects, so the strength of the absorption near the edge is uncertain. Where that absorption is strong, the index is uncertain too, even at long wavelengths. In a magnet one shift for all transitions is crude, and those within an ion's own shell, which colour many such crystals, are missing.", "The remaining notes are on the crystal's structure and ground state.", "The crystal's relaxation began in space group R-3 with 9 atoms in the primitive cell, and didn't keep that symmetry.", "The magnetic order is undecided, since the states that were compared may fill their orbitals differently.", "The ground state leaves out spin–orbit coupling, which is strong on Ru, and can change or remove the moments, and with them the order and any gap."]}, "run_times": {"this_property": ["HSE06 single point with band energies (18 atoms, 18 k-points, bands at 8 k-points, spin-polarised): 35 s on 16 vCPUs (AMD EPYC).", "r²SCAN+rVV10 single point with independent-particle optics (18 atoms, 256 k-points, 181 bands, k·p interpolation between the k-points, spin-polarised): 1.7 min on 16 vCPUs (AMD EPYC).", "r²SCAN+rVV10 single point with independent-particle optics (18 atoms, 256 k-points, 1 k-point for the optics, 33 empty bands, spin-polarised): 2.7 min on 16 vCPUs (Intel Xeon).", "Together these used 80 vCPU-minutes."]}}